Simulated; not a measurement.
{"formula": "BiAuS2", "space_group": "P1", "property": "spin–orbit splittings at the band edges", "method": {"name": "r²SCAN with spin–orbit coupling", "program": "dft", "known_error": "In our tests on 11 semiconductors with no atom heavier than tellurium, r²SCAN's split-off energies were typically 5% under the measured ones (in Carrier and Wei, arXiv:cond-mat/0403409), while its gaps are usually too narrow, and its spin splittings have had only one test against measurement (Sakano et al., arXiv:1205.3005)."}, "notes": ["The bands, and so the gap, were made self-consistent with spin–orbit coupling, with no atom moved.", "Coordinates of k are in the reciprocal axes of the conventional cell.", "The remaining notes are on the crystal's structure and ground state.", "Without spin–orbit coupling, the gap in r²SCAN+rVV10 of a compound of Pb, Bi or Po can be far wider than the real one, as it is in PbTe and Bi₂Te₃.", "With spin–orbit coupling a gap in r²SCAN+rVV10 is usually too narrow, so it needn't be nearer the real one than the gap without."], "caution": "The crystal's structure or ground state is in some doubt; see the notes after the results.", "values": {"r²SCAN_gap_without_the_coupling_eV": 1.11, "r²SCAN_gap_with_the_coupling_eV": 0.63, "valence_top_at": "near k = (−0.22, 0.26, 0.41)", "conduction_bottom_at": "near k = (0.01, 0.08, −0.34)", "valence_spin_splitting_meV": 40, "conduction_spin_splitting_meV": 280, "conduction_spin_splitting_coefficient_α_eV_Å": 1.5}, "structure": {"cell": {"a": 3.979, "b": 7.441, "c": 8.081, "alpha": 68.13, "beta": 76.21, "gamma": 81.8}, "sites": [["Bi", "1a", 0, 0, 0], ["Bi", "1a", 0.1953, 0.2134, 0.5029], ["Au", "1a", 0.355, 0.5788, 0.7405], ["Au", "1a", 0.6776, 0.5006, 0.1768], ["S", "1a", 0.0301, 0.8614, 0.727], ["S", "1a", 0.464, 0.7897, 0.208], ["S", "1a", 0.5652, 0.2731, 0.7488], ["S", "1a", 0.8242, 0.1712, 0.2737]], "relaxed_in": "r²SCAN+rVV10", "starting_structure": "a calculated one from the Alexandria database"}, "ground_state": {"method": "r²SCAN+rVV10", "program": "dft", "energy_above_hull_meV_per_atom": 118, "magnetic_order": "none"}, "notes_on_the_results": {"notes": ["Without the coupling, neither edge is a threefold level that lies clear of the other bands, so no split-off energy is given.", "Spins at the valence edge: the band's two branches lie 40 meV apart, with their spins roughly along [3 2 −3]. The edge is a valley away from the k-points at which time reversal makes them meet, so it has no linear coefficient. Of such points the band comes nearest to the edge at the zone-boundary point k = (0, 0.5, 0), 18 meV lower, near which its branches part by 2αk, with α of 0.32 eV Å roughly along [3 −1 −2], 0.13 roughly along [1 −1 1], and next to nothing at right angles to both.", "Spins at the conduction edge: the band's two branches lie 285 meV apart. The edge lies 0.127 Å⁻¹ from the zone-boundary point k = (0, 0, 0.5), where time reversal makes them meet, and 114 meV lower than the band there. Near that point they part by 2αk, with a linear coefficient α of 1.50 eV Å roughly along [1 0 2], 0.79 roughly along [3 0 −1], and next to nothing at right angles to both. The spins turn the opposite way to k as k goes round the point, in Dresselhaus's pattern. Their component along any one axis makes up at most 85% of their squared length, with each direction of k weighted by its splitting squared. But the spin–orbit field that splits the branches keeps less to one axis than the spins do, since they follow it more fully along some axes than along others. The field's share, which is the largest α² over the sum of α² along α's three principal axes, is 78%, and counts as the overall share. Rashba's pattern makes up 15% of the spins' squared length, with the same weights.", "The remaining notes are on the crystal's structure and ground state.", "Another structure of this formula, one built by analogy with a form of AgBiS₂, in space group P3_221, lies 63 meV per atom below the crystal."]}, "run_times": {"this_property": ["r²SCAN single point (8 atoms, 48 k-points): 15 s on 4 vCPUs (Intel Xeon).", "r²SCAN single point (8 atoms, 192 k-points): 11 s on 16 vCPUs (Intel Xeon).", "r²SCAN single point with band energies (8 atoms, 48 k-points, bands at 185 k-points): 16 s on 16 vCPUs (Intel Xeon).", "r²SCAN single point with band energies, 3 runs (8 atoms, 48 k-points): from 20 s (bands at 15 k-points) to 68 s (bands at 88 k-points) on 4 vCPUs (Intel Xeon), summing to 2.0 min.", "r²SCAN+SOC single point with band energies (8 atoms, 48 k-points, with a search for the band edges over many further k-points): 34 s on 16 vCPUs (Intel Xeon).", "Together these used 25 vCPU-minutes."]}}